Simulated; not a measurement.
{"formula": "Ti2Ni2InSb", "space_group": "I-42d", "property": "second-order optical susceptibility", "method": {"name": "r²SCAN perturbation theory to third order, for the electrons at low frequency with the ions held", "program": "The DFT code, with our own scripts for the figures over directions", "known_error": "The error of these figures isn't known, since our tests against measurement counted no such run."}, "notes": ["The response has local fields but no excitons, and keeps r²SCAN's own gap, which is about 0.5 eV on its k-mesh, though a mesh can miss the band edges.", "A direction in square brackets is a lattice vector's.", "The values leave out spin–orbit coupling.", "The remaining notes are on the crystal's structure and ground state.", "In an intermetallic compound, boride, carbide or silicide of a transition metal, the gap in r²SCAN can be too wide as well as too narrow."], "caution": "Some of these results are doubtful; see the notes after them.", "structure": {"cell": {"a": 5.901, "c": 11.818}, "sites": [["Ti", "8c", 0, 0, 0.2461], ["Ni", "8d", 0.2599, 0.25, 0.125], ["In", "4a", 0, 0, 0], ["Sb", "4b", 0, 0, 0.5]], "relaxed_in": "r²SCAN", "starting_structure": "a calculated one from the Open Quantum Materials Database"}, "values": {"powder_d_pm_per_V": null, "largest_d_with_pump_and_harmonic_polarised_alike_pm_per_V": null}, "ground_state": {"method": "r²SCAN", "program": "dft", "energy_above_hull_meV_per_atom": 0, "magnetic_order": "none"}, "notes_on_the_results": {"notes": ["This run failed a check, so its figures are only in these notes, as calculated, and aren't given as values. In r²SCAN the least direct gap is only 0.53 eV, under our limit of 0.7 eV, below which a response of third order depends strongly on the gap, and may not be converged.", "d = χ⁽²⁾/2 in pm/V, with x, y and z along a, b and c: d₁₄ = +198, and symmetry gives the rest.", "Kurtz and Perry's root mean square over orientations, as for a powder, is 167 pm/V. With the pump and its harmonic polarised alike, d reaches 228 pm/V, along [221].", "The electrons' refractive index at low frequency is 4.795 for light polarised across c and 4.784 along it. Miller's ratio, the powder's d over the cube of the mean susceptibility of 22.0, is 0.016 pm/V. The run bounds its own numerical error at 0.73 pm/V in an entry of d.", "The remaining notes are on the crystal's structure and ground state.", "An estimate puts this formula's other structure higher. It rests on a stored DFT result in the DFT code's r²SCAN."]}, "run_times": {"this_property": ["r²SCAN DFPT Raman tensors and χ⁽²⁾ with their ground state (12 atoms, 4×4×4 k-mesh, 9×9×9 k-mesh for the density and further k-points of its own for the field's response): 5.8 min on 16 vCPUs (AMD EPYC)."]}}